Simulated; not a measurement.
{"formula": "CaRhF5", "space_group": "C2/c", "property": "band gap", "method": {"name": "HSE06, without phonons or spin–orbit coupling, but for the values that name the coupling", "program": "dft"}, "notes": ["If this gap lies between the filled and the empty d levels of Rh, excitations within that shell can absorb light far below it.", "Coordinates of k are in the reciprocal axes of the conventional cell."], "values": {"band_gap_eV": 3.12, "gap_type": "direct", "valence_top_at": "zone-boundary point k = (1, 0, 0)", "conduction_bottom_at": "zone-boundary point k = (1, 0, 0)", "least_direct_gap_eV": 3.12, "band_gap_with_spin_orbit_eV": 3.1}, "structure": {"cell": {"a": 9.096, "b": 6.588, "c": 7.59, "beta": 114.59}, "sites": [["Ca", "4e", 0, 0.459, 0.25], ["Rh", "4a", 0, 0, 0], ["F", "4e", 0, 0.0925, 0.25], ["F", "8f", 0.0124, 0.2981, 0.9713], ["F", "8f", 0.2356, 0.0254, 0.6226]], "relaxed_in": "r²SCAN", "starting_structure": "a calculated one from the Alexandria database"}, "ground_state": {"method": "r²SCAN", "program": "dft", "energy_above_hull_meV_per_atom": 33, "band_gap_eV": 1.28, "magnetic_order": "none"}, "notes_on_the_results": {"notes": ["The gap with spin–orbit coupling is HSE06's, less the 0.02 eV that the coupling takes from the gap in r²SCAN on this structure."], "on_the_method": {"known_error": "In our tests on 13 compounds of Ru, Rh or Os without moments, to which it gave under 2.3 eV, HSE06's gap was always wider than the measured one, by 0.35 eV on average."}}, "run_times": {"this_property": ["HSE06 single point with band energies (14 atoms, 75 k-points, bands at 5 k-points): 35 s on 16 vCPUs (AMD EPYC).", "r²SCAN+SOC single point with band energies (14 atoms, 48 k-points, with a search for the band edges over many further k-points): 13 s on 16 vCPUs (AMD EPYC).", "Together these used 13 vCPU-minutes.", "Of these, the runs added for a study of the band edges with spin–orbit coupling (methods run: r²SCAN+SOC) used 3.5 vCPU-minutes.", "A calculation may also rest on runs that weren't added for it."]}}